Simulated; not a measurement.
{"series": "Defects on O's site in ZnO, at a charge of +1, as scatterers of heat", "what_changes": "the guest", "about": "These values are gathered from the members' own records, and the series may have further members that aren't given here. A pair of members is compared in the methods that have both. The methods disagree on it if two put it in opposite orders, each by more than any stated margin, and it's otherwise too close to tell if one is within that margin. Signs are counted likewise. A percentage is null where the mean size is within the margin. Agreement between methods doesn't show that they're right.", "quantities": [{"quantity": "the thermal resistivity that 1e20 defects per cm³ add at 300 K, in m K/kW", "methods_and_checks": ["Each value is from VASP's force constants in that method, our T-matrix for one defect, and phono3py's Boltzmann equation, with our own sum over the three lowest branches. HSE06 and PBEsol take part of their force constants from r²SCAN, so the three aren't independent. Scattering by free carriers is left out, and for dopants that give them the measured added resistivity is typically four times r²SCAN's. For other impurities r²SCAN's is typically off by a factor of 1.6, either way. Both missed our pass mark of 1.5. Defects nearly always lower the conductivity, so the tally of signs says little here."], "members": [{"member": "H", "note": "It's rough in r²SCAN and HSE06, for a reason that its own record gives.", "r²SCAN": 16.9, "HSE06": 15.5}, {"member": "N", "r²SCAN": 9.35, "HSE06": 23.4, "PBEsol": 8.26}, {"member": "F", "r²SCAN": 4.65, "HSE06": 4.34, "PBEsol": 4.75}, {"member": "Br", "r²SCAN": 14.0, "HSE06": 12.7, "PBEsol": 14.5}], "agreement": {"all methods": {"on_each_member's_sign": {"agree": 4, "disagree": 0}, "on_each_pair's_order": {"agree": 4, "disagree": 2}}, "HSE06 against r²SCAN": {"on_each_member's_sign": {"agree": 4, "disagree": 0}, "on_each_pair's_order": {"agree": 4, "disagree": 2}, "mean_difference": 2.76, "mean_absolute_difference_as_percent_of_the_mean_size": 38.0, "mean_absolute_difference_in_changes_between_members_as_percent_of_their_mean_size": 114.3}, "PBEsol against r²SCAN": {"on_each_member's_sign": {"agree": 3, "disagree": 0}, "on_each_pair's_order": {"agree": 3, "disagree": 0}, "mean_difference": -0.163, "mean_absolute_difference_as_percent_of_the_mean_size": 6.0, "mean_absolute_difference_in_changes_between_members_as_percent_of_their_mean_size": 17.0}}}, {"quantity": "the fall in the conductivity, as a mean over directions, at 300 K with 1e20 defects per cm³, in per cent", "methods_and_checks": ["Each value is from VASP's force constants in that method, our T-matrix for one defect, and phono3py's Boltzmann equation, with our own sum over the three lowest branches. HSE06 and PBEsol take part of their force constants from r²SCAN, so the three aren't independent. Scattering by free carriers is left out, and for dopants that give them the measured added resistivity is typically four times r²SCAN's. For other impurities r²SCAN's is typically off by a factor of 1.6, either way. Both missed our pass mark of 1.5. Defects nearly always lower the conductivity, so the tally of signs says little here."], "members": [{"member": "H", "note": "It's rough in r²SCAN and HSE06, for a reason that its own record gives.", "r²SCAN": 43.5, "HSE06": 44.4}, {"member": "N", "r²SCAN": 29.9, "HSE06": 54.7, "PBEsol": 26.6}, {"member": "F", "r²SCAN": 17.5, "HSE06": 18.3, "PBEsol": 17.3}, {"member": "Br", "r²SCAN": 38.9, "HSE06": 39.6, "PBEsol": 38.9}], "agreement": {"margin": 1.0, "all methods": {"on_each_member's_sign": {"agree": 4, "disagree": 0}, "on_each_pair's_order": {"agree": 4, "disagree": 2}}, "HSE06 against r²SCAN": {"on_each_member's_sign": {"agree": 4, "disagree": 0}, "on_each_pair's_order": {"agree": 4, "disagree": 2}, "mean_difference": 6.8, "mean_absolute_difference_as_percent_of_the_mean_size": 21.0, "mean_absolute_difference_in_changes_between_members_as_percent_of_their_mean_size": 83.2}, "PBEsol against r²SCAN": {"on_each_member's_sign": {"agree": 3, "disagree": 0}, "on_each_pair's_order": {"agree": 3, "disagree": 0}, "mean_difference": -1.17, "mean_absolute_difference_as_percent_of_the_mean_size": 4.1, "mean_absolute_difference_in_changes_between_members_as_percent_of_their_mean_size": 15.4}}}, {"quantity": "the guest's mean stiffness against being moved alone, as a change in per cent from that of the atom that it replaces", "methods_and_checks": ["Each value is from VASP's force constants in that method, our T-matrix for one defect, and phono3py's Boltzmann equation, with our own sum over the three lowest branches. HSE06 and PBEsol take part of their force constants from r²SCAN, so the three aren't independent. Scattering by free carriers is left out, and for dopants that give them the measured added resistivity is typically four times r²SCAN's. For other impurities r²SCAN's is typically off by a factor of 1.6, either way. Both missed our pass mark of 1.5."], "members": [{"member": "H", "note": "It's rough in r²SCAN and HSE06, for a reason that its own record gives.", "r²SCAN": -83.0, "HSE06": -82.0}, {"member": "N", "r²SCAN": -17.0, "HSE06": -54.0, "PBEsol": 4.0}, {"member": "F", "r²SCAN": -67.0, "HSE06": -68.0, "PBEsol": -67.0}, {"member": "Br", "r²SCAN": -37.0, "HSE06": -37.0, "PBEsol": -37.0}], "agreement": {"margin": 2.0, "all methods": {"on_each_member's_sign": {"agree": 3, "disagree": 1}, "on_each_pair's_order": {"agree": 5, "disagree": 1}}, "HSE06 against r²SCAN": {"on_each_member's_sign": {"agree": 4, "disagree": 0}, "on_each_pair's_order": {"agree": 5, "disagree": 1}, "mean_difference": -9.25, "mean_absolute_difference_as_percent_of_the_mean_size": 19.1, "mean_absolute_difference_in_changes_between_members_as_percent_of_their_mean_size": 50.4}, "PBEsol against r²SCAN": {"on_each_member's_sign": {"agree": 2, "disagree": 1}, "on_each_pair's_order": {"agree": 3, "disagree": 0}, "mean_difference": 7.0, "mean_absolute_difference_as_percent_of_the_mean_size": 17.4, "mean_absolute_difference_in_changes_between_members_as_percent_of_their_mean_size": 42.0}}}]}